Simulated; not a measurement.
{"formula": "VRhGa", "space_group": "P-62m", "property": "Bader charges", "method": {"name": "r²SCAN, with Bader's analysis of the density", "program": "our DFT code", "known_error": "In our tests on over 100 crystals, our DFT code's and VASP's mean charges of an element differed by 0.01 e in the median, and by about 0.3 e at most, in perchlorates, where our DFT code's match a calculation with all the electrons."}, "notes": ["Sites are numbered by element in the order of the structure's list, and are given only where an element's atoms differ by 0.05 e or more.", "A Bader charge is not an oxidation state: in a salt it's usually smaller, and in an alloy it also counts how the atoms share the space.", "Our own script averages the atoms' charges, and gives any maximum of the density on a bond between two like atoms of a non-metal or metalloid to those atoms.", "Electrons between the atoms, as in an electride, count as an atom's unless the density has a maximum there."], "caution": "The crystal's structure or ground state is in some doubt; see the notes after the results.", "values": {"mean_charges_e": {"V": 1.06, "Rh": -1.1, "Ga": 0.04}, "charges_of_unlike_sites_e": {"Rh1": -1.02, "Rh2": -1.13}, "mean_basin_volumes_Å3": {"V": 10.4, "Rh": 17.8, "Ga": 13.5}}, "structure": {"cell": {"a": 7.213, "c": 2.775}, "sites": [["V", "3f", 0.3615, 0, 0], ["Rh", "1a", 0, 0, 0], ["Rh", "2d", "1/3", "2/3", 0.5], ["Ga", "3g", 0.6983, 0, 0.5]], "relaxed_in": "r²SCAN", "starting_structure": "a calculated one from the Open Quantum Materials Database"}, "ground_state": {"method": "r²SCAN", "program": "our DFT code", "energy_above_hull_meV_per_atom": 42, "magnetic_order": "antiferromagnetic"}, "notes_on_the_results": {"notes": ["The remaining notes are on the crystal's structure and ground state.", "Only some starts reach its moments, and DFT often gives such a metal moments that the real one lacks, so this one's may not be real."]}, "run_times": {"this_property": ["Our DFT code, r²SCAN single point with Bader charges (18 atoms, 441 k-points, spin-polarised): 1.9 min on 16 vCPUs (AMD EPYC)."]}}